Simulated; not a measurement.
{"formula": "SrMnIrGe2", "space_group": "I-4m2", "property": "plasma frequency and Fermi velocity", "method": {"name": "r²SCAN", "program": "The DFT code and BoltzTraP2 26.3.1", "known_error": "In our tests on 28 metals, its plasma frequencies missed the measured ones by 13% in the median and were mostly too high, most of all in the magnets Fe and FeSn, at 1.7 and 2.6 times the measured."}, "notes": ["BoltzTraP2 interpolated the bands from 427 irreducible k-points. The sums over the Fermi surface are at 300 K, without spin–orbit coupling, averaged over magnetic domains. The plasma frequency is Drude's, unscreened. All electrons are taken to have one mean free path λ, which isn't calculated. Correlations that make electrons heavier are left out.", "These are the figures of the magnetic order that is given, and can change much with that order.", "The remaining notes are on the crystal's structure and ground state.", "r²SCAN can give a metal moments that are too large, or that the real one lacks, and can choose the wrong order."], "caution": "The crystal's structure or ground state is in some doubt; see the notes after the results.", "values": {"plasma_frequency_eV": 2.13, "rms_fermi_velocity_1e5_m_per_s": 3.0, "resistivity_times_mean_free_path_1e-16_ohm_m2": 34.9, "lowest_plasma_frequency_eV": 1.32, "highest_plasma_frequency_eV": 2.44, "resistivity_times_mean_free_path_along_best_axis_1e-16_ohm_m2": 26.7, "resistivity_times_mean_free_path_along_worst_axis_1e-16_ohm_m2": 90.3}, "structure": {"cell": {"a": 4.138, "c": 11.2}, "sites": [["Sr", "2a", 0, 0, 0], ["Mn", "2c", 0, 0.5, 0.25], ["Ir", "2d", 0, 0.5, 0.75], ["Ge", "4e", 0, 0, 0.3742]], "relaxed_in": "r²SCAN", "starting_structure": "a calculated one from the Alexandria database"}, "ground_state": {"method": "r²SCAN", "program": "dft", "energy_above_hull_meV_per_atom": 26, "magnetic_order": "antiferromagnetic"}, "notes_on_the_results": {"notes": ["The plasma frequency is 2.44 eV in the ab plane and 1.32 along c, with a root mean square of 2.13. On their own k-mesh, these sums have 0.37 states per eV and atom at the Fermi level.", "The resistivity times λ is 26.7 × 10⁻¹⁶ Ω m² in the ab plane and 90.3 along c, with a harmonic mean of 34.9.", "The remaining notes are on the crystal's structure and ground state.", "In its magnetic order, a distortion shifts atoms by up to 0.03 Å, which is averaged out in the structure that is given."]}, "run_times": {"this_property": ["r²SCAN single point with band energies, 2 runs (20 atoms, 432 k-points, spin-polarised): 2.0 min (bands at 64 k-points) and 3.5 min (bands at 163 k-points) on 16 vCPUs (AMD EPYC).", "BoltzTraP2, band interpolation and Boltzmann transport, 3 runs (20 atoms, 16 bands): from 3 s (64 irreducible k-points) to 4 s (427 irreducible k-points) on 4 vCPUs, summing to 10 s.", "r²SCAN single point with band energies, 3 runs (20 atoms, 432 k-points, spin-polarised): from 5.0 min to 5.7 min (both of those: bands at 320 k-points) on 16 vCPUs (AMD EPYC), summing to 16 min.", "Together these used 5.8 vCPU-hours."]}}